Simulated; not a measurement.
{"fragment": "Sc(cyclo[C(CH2)CHCHCHCH])(MeCp)", "formula": "ScC12H13", "abbreviations": {"MeCp": "methylcyclopentadienyl, C6H7"}, "face": "ScSi(010)", "about": "Part of a network of reactions for the thermal atomic layer deposition of ScSi on itself. The slab was cut from the crystal at rev-vdW-DF2's lattice (a = 3.975, b = 9.870, c = 3.658 Å), and is 7.6 Å thick, with its lowest 50% of atoms held and Sc and Si outermost. In rev-vdW-DF2 it had the lowest surface energy of 26 endings of 9 low-index faces that aren't polar, each in its smallest cell, at chemical potentials midway between those of the film's equilibria with its two neighbouring solids. In rev-vdW-DF2's tests of this slab with Cl, CO and an adatom, a finer k-mesh than the energies' moved an energy of adsorption by up to 0.01 eV (0.6%), a wider cell (where the site was the same) by 0.007 eV (0.3%), and more held layers by 0.02 eV (1.1%), where the percentages are of those energies' mean size. Its low work function can bring the program's warning of density in the vacuum, but 7.5 Å more vacuum moved the energies of HN(CH₃)₂, CH₃ and Br by at most 0.001 eV (0.1% of their binding).", "method": "Plane-wave PAW DFT. rev-vdW-DF2 made the structures and vibrations, from starts that learned potentials proposed, and r²SCAN+rVV10, optB88-vdW and RPBE are single points on those structures. optB88-vdW is close kin to rev-vdW-DF2, so their agreement shows little, and RPBE has no dispersion, so it binds large fragments too weakly. A star marks what is adsorbed. Each fragment is alone in its cell on a clean face, where a film that grows is crowded and rough. Energies are electronic, with no zero-point energy unless they say so. The slab is Sc44Si44, with its lowest 44 atoms held, in a cell of 1.60 nm² by 27.5 Å, with a dipole correction. Its k-mesh is 2×2 shifted for structures and 2×2 shifted for energies, which are extrapolated from a Gaussian smearing of 0.2 eV. Each energy had a search for lower electronic states. rev-vdW-DF2's also tested for a magnet, and the other methods have spin only where it found one. Free molecules and solids were relaxed in rev-vdW-DF2 too, in cells and meshes of their own, and each method has one cutoff for them and the slab. Atoms count as bonded within 1.22 times the sum of their covalent radii plus 0.1 Å, and hollows of different stacking aren't told apart. Wavenumbers are with the slab held still, so by the reduced mass the stretch of a bond to one of its atoms is too low, by up to about half where that atom is much the lighter.", "search": "The learned potential PET-MAD relaxed 112 starts, which were made by docking it at random sites. It then tried 96 changes to the lowest. Another learned potential relaxed 144 more starts. DFT relaxed 4 of the proposed structures. Its state came from none of those searches' starts, but from a second search or a saddle's descent.", "known_errors": ["Against 9 binding energies of H, O and small molecules on Ru, Rh and Ir, derived from measurements, the mean absolute error was 0.33 eV (29% of the mean size) in rev-vdW-DF2, 0.49 (43%) in r²SCAN+rVV10, 0.33 (29%) in optB88-vdW and 0.29 (25%) in RPBE. In rev-vdW-DF2, all of them were too strong. RPBE's error is mostly that of NH₃ and two alkanes, which it binds too weakly or not at all. In rev-vdW-DF2, 7 differences between them of over 0.2 eV (0.61 on average) were 25% off, and 100% had the right sign. So rev-vdW-DF2 missed our pass mark (0.2 eV and 25%, with differences under 50% off and 85% right in sign). Trends between faces are barely tested. No measured case had a halogen, a precursor or a large ligand, or was on Mo or a compound.", "In all 26 whole reactions that were checked against tabulated enthalpies (of metal halides, carbonyls and RuO₄), all four methods put the way from the gaseous precursor to the film too far uphill, by a mean 1.6 to 1.9 eV a molecule (47% to 57% of the mean size). Their spread doesn't show this error, and how it's shared among the steps is unknown.", "A random 75 early fragments were searched again, about three times as hard and from another seed. In rev-vdW-DF2 that found a state over 0.1 eV lower (3% of a mean formation energy) in 6 of them, by at most 0.8 eV. The larger ones among them had had about 50 to 65 starts on PET-MAD, where later ones have 112."], "first_starts_that_became_something_else_on_PET-MAD": {"Sc([CH]1[CH][CH]2[CH][C]1[CH2]2)(MeCp)*": 2}, "formation_energy_eV": {"reaction": "Sc(solid) + 12 CH4(g) → Sc(cyclo[C(CH2)CHCHCHCH])(MeCp)* + 17.5 H2(g)", "rev-vdW-DF2": 8.88, "r²SCAN+rVV10": 10.33, "optB88-vdW": 8.66, "RPBE": 12.52, "range": "3.86 eV, 38% of their mean size (1.67 eV without RPBE)", "signs": "agree"}, "in_rev-vdW-DF2": {"bonded": "Sc to 4 Sc and 1 Si; C to 1 Sc (×7); H to 1 Sc", "bonds_to_the_slab_Å": {"Sc1–Si(s)": [2.6], "Sc1–Sc(s)": [3.24, 3.28, 3.43, 3.46], "C2–Sc(s)": [2.53], "C5–Sc(s)": [2.58], "C6–Sc(s)": [2.48], "C8–Sc(s)": [2.53], "C10–Sc(s)": [2.62], "C12–Sc(s)": [2.61], "C23–Sc(s)": [2.58], "H24–Sc(s)": [2.2]}, "own_bonds_Å": {"Sc1–C2": 2.31, "Sc1–C5": 2.57, "C2–C5": 1.5, "Sc1–C6": 2.4, "C5–C6": 1.45, "Sc1–H7": 2.13, "C6–C8": 1.43, "C8–C10": 1.41, "C5–C12": 1.43, "C10–C12": 1.42, "Sc1–C18": 2.57, "C14–C18": 1.5, "Sc1–C19": 2.52, "C18–C19": 1.42, "Sc1–C21": 2.45, "C19–C21": 1.42, "Sc1–C23": 2.41, "C21–C23": 1.43, "Sc1–C25": 2.47, "C18–C25": 1.42, "C23–C25": 1.45}, "bader_charge_e": -0.84, "bader_charges_e": {"Sc1": 1.46, "C2": -0.51, "C5": -0.16, "C6": -0.34, "C8": -0.16, "C10": -0.12, "C12": -0.14, "C14": 0.03, "C18": -0.1, "C19": -0.14, "C21": -0.15, "C23": -0.32, "C25": -0.26}, "work_function_eV": {"clean": 2.94, "with_it": 2.9}, "d_band_centre_of_the_bonded_atoms_when_clean_eV": 1.38, "largest_move_of_a_slab_atom_Å": 0.44, "wavenumbers_cm-1": "54 74 84 87 100 120 139 149 172 190 195 227 235 260 285 298 327 338 341 366 486 575 592 603 605 608 626 676 723 740 753 805 823 825 838 842 887 896 930 956 961 979 994 1012 1022 1037 1042 1058 1107 1163 1191 1207 1238 1308 1314 1342 1363 1366 1376 1380 1395 1431 1440 1449 1460 2790 2866 2903 2926 2936 2974 3003 3013 3089 3103 3113 3124 3141", "poses_and_their_eV_above_it_on_the_structures_mesh": [["Sc to 4 Sc and 1 Si; C to 1 Sc (×7); H to 1 Sc", 0.0], ["Sc to 4 Sc and 1 Si; C to 1 Sc (×4); H to 1 Sc (×4)", 0.09], ["Sc to 4 Sc and 1 Si; C to 1 Sc (×7); H to 1 Sc", 0.11], ["Sc to 4 Sc and 1 Si; C to 1 Sc (×4); H to 1 Sc (×4)", 0.17]], "structure_Å": "Sc1 0.00 0.00 2.12; C2 -0.70 2.16 2.55; H3 -0.86 3.23 2.33; H4 -0.13 2.14 3.50; C5 -2.03 1.48 2.65; C6 -2.30 0.06 2.78; H7 -1.66 -0.71 3.24; C8 -3.71 -0.16 2.73; H9 -4.20 -1.11 2.90; C10 -4.33 1.10 2.58; H11 -5.40 1.28 2.53; C12 -3.31 2.08 2.49; H13 -3.46 3.16 2.40; C14 -0.94 -2.66 4.45; H15 -1.54 -2.03 5.13; H16 -1.61 -3.08 3.69; H17 -0.55 -3.51 5.05; C18 0.20 -1.90 3.83; C19 0.84 -0.75 4.37; H20 0.53 -0.22 5.27; C21 1.95 -0.41 3.55; H22 2.64 0.41 3.72; C23 1.98 -1.33 2.45; H24 2.91 -1.62 1.91; C25 0.88 -2.25 2.64; H26 0.79 -3.22 2.12; Si(s) -0.23 -0.06 -0.47; Sc(s) -0.48 -2.75 0.07; Sc(s) 0.08 2.60 0.18; Sc(s) -2.94 0.53 0.43; Sc(s) 2.43 -0.61 0.01"}, "run_times": ["a search for a fragment's poses with the learned potential PET-MAD (114 atoms): 801 s on 16 vCPUs (Intel Xeon).", "relaxations with a learned potential, and not DFT (114 atoms): 40 s on one shared H100.", "rev-vdW-DF2 relaxation of a slab, 5 runs (88 to 114 atoms): 95 to 1,833 s each on 16 vCPUs (AMD EPYC, Intel Xeon).", "rev-vdW-DF2 single point on a slab, with a search for lower electronic states, 4 runs (88 to 114 atoms): 34 to 423 s each on 16 vCPUs (AMD EPYC, Intel Xeon).", "r²SCAN+rVV10 single point on a slab, with a search for lower electronic states, 2 runs (88 to 114 atoms): 173 to 206 s each on 16 vCPUs (AMD EPYC, Intel Xeon).", "optB88-vdW single point on a slab, with a search for lower electronic states, 2 runs (88 to 114 atoms): 49 to 115 s each on 16 vCPUs (AMD EPYC, Intel Xeon).", "RPBE single point on a slab, with a search for lower electronic states, 2 runs (88 to 114 atoms): 47 to 48 s each on 16 vCPUs (Intel Xeon).", "rev-vdW-DF2 force constants of an adsorbate by finite differences in the DFT code, 5 runs (114 atoms): 672 to 1,397 s each on 16 vCPUs (AMD EPYC, Intel Xeon)."]}